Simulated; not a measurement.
{"formula": "Cs3Bi2Br9", "space_group": "P-3m1", "property": "spin–orbit splittings at the band edges", "method": {"name": "r²SCAN with spin–orbit coupling", "program": "dft", "known_error": "In our tests on 11 semiconductors with no atom heavier than tellurium, r²SCAN's split-off energies were typically 5% under the measured ones (in Carrier and Wei, arXiv:cond-mat/0403409), while its gaps are usually too narrow, and its spin splittings have had only one test against measurement (Sakano et al., arXiv:1205.3005)."}, "notes": ["The bands, and so the gap, were made self-consistent with spin–orbit coupling, with no atom moved.", "The crystal has an inversion, which with time reversal keeps every level twofold, so no band's spins are split.", "Coordinates of k are in the reciprocal axes of the conventional cell.", "The remaining notes are on the crystal's structure and ground state.", "Without spin–orbit coupling, the gap in r²SCAN+rVV10 of a compound of Pb, Bi or Po can be far wider than the real one, as it is in PbTe and Bi₂Te₃.", "With spin–orbit coupling a gap in r²SCAN+rVV10 is usually too narrow, so it needn't be nearer the real one than the gap without."], "structure": {"cell": {"a": 7.896, "c": 9.798}, "sites": [["Cs", "1a", 0, 0, 0], ["Cs", "2d", "1/3", "2/3", 0.336], ["Bi", "2d", "1/3", "2/3", 0.8068], ["Br", "3e", 0.5, 0, 0], ["Br", "6i", 0.1638, 0.8362, 0.6593]], "relaxed_in": "r²SCAN+rVV10", "starting_structure": "a measured one from the Crystallography Open Database"}, "values": {"r²SCAN_gap_without_the_coupling_eV": 2.78, "r²SCAN_gap_with_the_coupling_eV": 1.92, "valence_top_at": "near k = (0.12, 0.08, 0)", "conduction_bottom_at": "A", "valence_spin_splitting_meV": 0, "valence_spin_splitting_coefficient_α_eV_Å": 0, "conduction_spin_splitting_meV": 0, "conduction_spin_splitting_coefficient_α_eV_Å": 0}, "measured": ["Measured: band gap 2.59 eV (undoped).", "Measured: band gap 2.5 eV.", "Measured: optical gap 2.6 eV (trigonal layered perovskite derivative, powder, UV-vis diffuse reflectance)."], "ground_state": {"method": "r²SCAN+rVV10", "program": "dft", "energy_above_hull_meV_per_atom": 0, "magnetic_order": "none"}, "notes_on_the_results": {"notes": ["Without the coupling, neither edge is a threefold level that lies clear of the other bands, so no split-off energy is given."]}, "run_times": {"this_property": ["r²SCAN single point, 2 runs (14 atoms): 8 s (18 k-points) and 23 s (100 k-points) on 4 vCPUs (AMD EPYC).", "r²SCAN single point with band energies (14 atoms, 18 k-points, bands at 45 k-points): 11 s on 16 vCPUs (AMD EPYC).", "r²SCAN single point with band energies (14 atoms, 18 k-points, bands at 15 k-points): 18 s on 4 vCPUs (AMD EPYC).", "r²SCAN+SOC single point with band energies (14 atoms, 18 k-points, with a search for the band edges over many further k-points): 12 s on 16 vCPUs (AMD EPYC).", "Together these used 9.4 vCPU-minutes."]}}